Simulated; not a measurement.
{"formula": "BaCaGa", "space_group": "C2/m", "property": "optical response and colour of a metal", "method": {"name": "r²SCAN", "program": "dft", "known_error": "In our tests on 21 metals, its reflectance near 633 nm missed the measured one by 4 percentage points in the median, but by 19 to 28 in copper, TiN and AuAl₂, and in an earlier test by 38 in VN."}, "notes": ["The spectrum is that of independent particles, without local fields or spin–orbit coupling. The free electrons' damping isn't calculated, but taken as 0.1 eV. The transitions between bands are smeared by 0.1 eV, and their lifetimes, which would smooth peaks and dips, are left out.", "A reflectance is a flat surface's at normal incidence, and the colour is that of its mirror reflection in daylight. They and ε are means over polarisations. The film is free-standing and has that mean ε, and the sunlight is AM1.5G. The sphere is far smaller than the wavelength, and a value for a range is a mean over photon energy.", "The lowest plasmon is taken as the first energy at which ε₁ rises through zero with an ε₂ under 2, or under 5 if that zero is sharp. The strongest peak of energy loss can lie far higher. Over 8 eV ε₁ often grazes zero, so the plasmon can be many eV wide, and another zero could have counted. Its energy hasn't been tested against measurement."], "structure": {"cell": {"a": 14.778, "b": 3.925, "c": 7.764, "beta": 106.02}, "sites": [["Ba", "4i", 0.1235, 0, 0.0658], ["Ca", "4i", 0.1329, 0, 0.5614], ["Ga", "4i", 0.4942, 0, 0.3003]], "relaxed_in": "r²SCAN", "starting_structure": "a calculated one from the Alexandria database"}, "values": {"unscreened_plasma_energy_of_free_electrons_eV": 3.17, "least_unscreened_plasma_energy_over_polarisations_eV": 2.78, "polarisation_of_plasmon_and_onset": "in the direction in which the crystal conducts best", "lowest_plasmon_eV": 9.22, "interband_onset_eV": null, "reflectance_percent": {"450 nm": 48, "550 nm": 51, "633 nm": 56, "650 nm": 56}, "permittivity_at_633_nm": {"ε1": -5.1, "ε2": 11}, "interband_ε2": {"0.5 eV": 49, "0.75 eV": 31, "1 eV": 27, "1.25 eV": 21, "1.5 eV": 16, "2 eV": 10, "3 eV": 6.4, "5 eV": 3.3}, "plasmonic_quality_−ε1/ε2_at_633_nm": 0.49, "colour_CIELAB": {"L*": 77, "a*": 2, "b*": 4, "C*": 4}, "sunlight_absorbed_by_an_opaque_piece_percent": 42, "daylight_through_a_10_nm_film_percent": 42, "width_of_hyperbolic_range_eV": 0.0, "absorption_of_a_small_sphere_in_water_um2_per_um3": {"400 to 700 nm": 34, "700 to 1350 nm": 7.6}, "mean_interband_ε2_from_800_to_2500_nm": 27}, "ground_state": {"method": "r²SCAN", "program": "dft", "energy_above_hull_meV_per_atom": 43, "magnetic_order": "none"}, "notes_on_the_results": {"notes": ["The free electrons' plasma energy is 3.17 eV (3.7 along b, 3.0 at 18° from c and 2.8 at 34° from a). The plasmon is given for light polarised in the direction in which the crystal conducts best. That polarisation's ε₁ first rises through zero at 3.36 eV, but with an ε₂ of 4.4 that is too damped to count as a plasmon. With such a loss a zero counts only if its width is under a fifth of its energy, and this one's width is 2.27 eV. The lowest zero that is sharp, or has little loss, is the plasmon at 9.22 eV.", "For light polarised in the direction in which the crystal conducts best, the ε₂ of the transitions between bands is already over 1 at 0.3 eV, the lowest energy that is looked at, so no onset is given. A clear window, in which it stays under 1 just above the plasmon, is looked for only where the plasmon lies under 5 eV.", "At 633 nm, by axis, ε is −7.5 + 9.5i along b, −4.6 + 12i along c and −3.2 + 9.9i perpendicular to the bc plane. Depending on the polarisation, the reflectance runs from 50 to 62%, a contrast of 12 points.", "The absorption of a small sphere of it in water has no strong, clear peak between 0.5 and 5 eV, but rises to 125 μm² per μm³ by 5 eV. The sphere's plasmon needs ε₁ near −3.5 and a small ε₂.", "From 0.82 eV to 1.12 eV, ε₁ is negative for one polarisation and positive for another, and that is the widest of several such stretches. But to count as hyperbolic it has to be larger in size than ε₂ in both, and no such range is 0.05 eV wide. Within that stretch it comes nearest at 0.92 eV, where ε is −14 + 32i nearly perpendicular to the bc plane and 2.0 + 27i at 4° from c."]}, "run_times": {"this_property": ["r²SCAN single point with independent-particle optics (6 atoms, 288 k-points, 112 bands, k·p interpolation between the k-points): 97 s on 4 vCPUs (AMD EPYC)."]}}